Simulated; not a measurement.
{"property": "core-level binding energies and their shifts (XPS)", "molecule": "In(acac)3", "molecule_name": "tris(acetylacetonato)indium", "structure_from": "One conformer of a single free molecule, which r²SCAN+rVV10 in our DFT code relaxed from the learned potential OrbMol's. Some such vapours are largely dimers, and some of these compounds may never have been made.", "series": ["Core levels of compounds of In, as free molecules, changing the ligands", "Core levels of the compounds M(acac)3, as free molecules, changing the central atom M"], "definition": "A binding energy is the energy that takes one electron out of that atom's core shell, with the other electrons relaxed and the nuclei held, as in the main line of an X-ray photoelectron spectrum (XPS). It counts from the vacuum level. A shift is this line less the other, so that a positive one is a higher binding energy. Its initial-state part is the change in the depth of the shell's Kohn–Sham level without a hole, and its final-state part is the rest, which is negative where the hole is better screened. Satellites, multiplets and vibrations are left out.", "method": "Plane-wave PAW DFT in VASP 6.6.1, in r²SCAN, HSE06, RPBE and PBEsol, all on that one structure, with a cutoff of 450 eV, real-space projectors, Gaussian smearing of 0.05 eV and a cube 21 Å wide, with the Coulomb kernel cut off. The PAW files are In_d, C, O and H. Each energy is the difference of two self-consistent total energies, with and without the hole (ΔSCF). The hole is spherical and has no spin, and the rest of the core is frozen. The runs have no spin. The electron leaves the molecule. With a hole the bands' fillings are held, with few or no empty bands, so VASP's warnings of too few bands and of their order are expected. The energy is minimised until a step gains under 3 meV, or for at most 40 steps (twice, if those still gain over 30), in PBEsol from the ground state's orbitals, and then in each other functional from the last one's. That aims at the state which grows out of the ground state, though where the hole pulls an empty level down, electrons can drift into it. Charges are Bader's, from critic2, and count the hole's own. They're only a rough guide to a shift, since a hole makes its atom's basin swell, and the border between two atoms of one element moves easily.", "scale": "The calculation gives only differences, so each functional is made to match one measured line of each element, which no shift depends on: In 3d5/2 at 443.9 eV from the Fermi level in indium (as given by the X-Ray Data Booklet), with HSE06 made to match r²SCAN on InMe3 gas instead; C 1s at 290.84 eV in CH4 gas (as given by Wang and Chong, 2025); O 1s at 539.9 eV in H2O gas (as given by Ozaki et al., 2016). ", "known_errors": "Our lab check was on free molecules. r²SCAN missed 90 measured shifts between two gases or two atoms of one by 0.14 eV on average, or 7% of their mean size (HSE06 by 0.16 eV, RPBE by 0.21 eV and PBEsol by 0.17 eV), and by 0.8 at most, and had the right sign in 86 of the 86 of 0.2 eV or more. That met our own marks. It didn't cover all of this molecule's elements. The scale of In is set in a metallic crystal, and carries over to other materials less well. On such scales r²SCAN's binding energies of gases were off from measurements by -0.1 to +0.1 eV for Sn, -1.2 to -0.3 eV for Ti, -1.1 to -0.3 eV for Cr, +0.3 to +0.4 eV for Fe and +0.2 to +0.9 eV for Co (at most 0.3%), and no other element was tested. A distance between such a line and another element's has that error too, and shifts between like compounds should be surer. On the molecules by which we chose the PAW files, r²SCAN's shifts differed on average from those of all-electron PySCF, whose whole core relaxes, by 0.04 eV for In (2%; 3 molecules; 0.08 eV in the final-state part alone), 0.05 eV for C (1%; 10 molecules; 0.03 eV in the final-state part alone) and 0.03 eV for O (2%; 8 molecules; 0.05 eV in the final-state part alone). A line also depends on its structure: bonds 0.02 Å shorter moved one molecule's Hf 4f by 0.22 eV.", "lines": [{"line": "In 3d5/2", "atom": "In1", "which_is": "In bonded to 6 O", "atoms_like_it_with_itself": 1, "bond_lengths_ang": {"O": [2.14, 2.14, 2.14, 2.14, 2.14, 2.14]}, "binding_energy_eV": {"r²SCAN": 449.78, "HSE06": 449.85, "RPBE": 449.65, "PBEsol": 449.72}, "shifts": [{"from": "free InMe3's In bonded to 3 C", "eV": {"r²SCAN": -0.72, "HSE06": -0.64, "RPBE": -0.75, "PBEsol": -0.79}, "initial-state_part_in_r²SCAN_eV": -0.66, "final-state_part_in_r²SCAN_eV": -0.06}], "in_r²SCAN": {"bader_charge_without_and_with_the_hole_e": [2.06, 2.54]}}, {"line": "C 1s", "atom": "C2", "which_is": "C bonded to 3 H and C", "atoms_like_it_with_itself": 6, "bond_lengths_ang": {"H": [1.09, 1.09, 1.09], "C": [1.5]}, "binding_energy_eV": {"r²SCAN": 290.45, "HSE06": 290.49, "RPBE": 290.37, "PBEsol": 290.45}, "shifts": [{"from": "free CH4's C bonded to 4 H", "eV": {"r²SCAN": -0.39, "HSE06": -0.35, "RPBE": -0.47, "PBEsol": -0.39}, "initial-state_part_in_r²SCAN_eV": 0.45, "final-state_part_in_r²SCAN_eV": -0.84}], "in_r²SCAN": {"bader_charge_without_and_with_the_hole_e": [-0.03, -1.12]}}, {"line": "C 1s", "atom": "C3", "which_is": "C bonded to O and 2 C", "atoms_like_it_with_itself": 6, "bond_lengths_ang": {"O": [1.27], "C": [1.4, 1.5]}, "binding_energy_eV": {"r²SCAN": 292.23, "HSE06": 292.41, "RPBE": 291.99, "PBEsol": 292.2}, "shifts": [{"from": "free CH4's C bonded to 4 H", "eV": {"r²SCAN": 1.39, "HSE06": 1.57, "RPBE": 1.14, "PBEsol": 1.36}, "initial-state_part_in_r²SCAN_eV": 2.84, "final-state_part_in_r²SCAN_eV": -1.45}], "in_r²SCAN": {"bader_charge_without_and_with_the_hole_e": [0.77, -0.35]}}, {"line": "O 1s", "atom": "O4", "which_is": "O bonded to C and In", "atoms_like_it_with_itself": 6, "bond_lengths_ang": {"C": [1.27], "In": [2.14]}, "binding_energy_eV": {"r²SCAN": 536.78, "HSE06": 536.72, "RPBE": 536.65, "PBEsol": 536.86}, "shifts": [{"from": "free H2O's O bonded to 2 H", "eV": {"r²SCAN": -3.12, "HSE06": -3.18, "RPBE": -3.25, "PBEsol": -3.04}, "initial-state_part_in_r²SCAN_eV": -0.42, "final-state_part_in_r²SCAN_eV": -2.7}], "in_r²SCAN": {"bader_charge_without_and_with_the_hole_e": [-1.22, -0.72]}}, {"line": "C 1s", "atom": "C5", "which_is": "C bonded to H and 2 C", "atoms_like_it_with_itself": 3, "bond_lengths_ang": {"H": [1.08], "C": [1.4, 1.4]}, "binding_energy_eV": {"r²SCAN": 289.41, "HSE06": 289.41, "RPBE": 289.32, "PBEsol": 289.51}, "shifts": [{"from": "free CH4's C bonded to 4 H", "eV": {"r²SCAN": -1.43, "HSE06": -1.43, "RPBE": -1.52, "PBEsol": -1.33}, "initial-state_part_in_r²SCAN_eV": 0.07, "final-state_part_in_r²SCAN_eV": -1.5}], "in_r²SCAN": {"bader_charge_without_and_with_the_hole_e": [0.0, -1.26]}}], "agreement_of_the_functionals": {"shifts_whose_sign_they_agree_on": 5, "shifts_whose_sign_they_disagree_on": 0, "their_mean_span": "0.22 eV, or 15% of the shifts' mean size"}, "structure": {"about": "In Å. The atoms with lines are numbered.", "atoms": ["In1 0.00 0.00 0.00", "C2 3.64 -2.52 -0.12", "C3 -0.99 0.48 2.87", "O4 1.92 -0.94 0.04", "C5 1.24 -3.19 -0.31", "C 0.33 1.02 -4.30", "C 0.46 1.18 -2.81", "O 0.02 0.20 -2.13", "C 1.03 2.35 -2.30", "C 1.23 2.66 -0.95", "C 1.86 3.98 -0.59", "O 0.92 1.93 0.05", "H 0.85 0.11 -4.61", "H 0.73 1.87 -4.85", "H -0.72 0.89 -4.55", "H 1.35 3.09 -3.02", "H 2.76 3.79 -0.01", "H 2.10 4.58 -1.46", "H 1.18 4.54 0.06", "C -3.95 1.82 0.83", "C -2.61 1.19 1.11", "O -1.97 0.83 0.07", "C -2.19 1.06 2.43", "C -0.71 0.41 4.35", "O -0.07 -0.01 2.14", "H -4.56 1.11 0.27", "H -4.47 2.11 1.74", "H -3.81 2.69 0.19", "H -2.86 1.42 3.20", "H -1.52 0.82 4.95", "H -0.54 -0.63 4.63", "H 0.21 0.95 4.56", "C -1.00 -4.28 -0.51", "C -0.15 -3.06 -0.32", "O -0.80 -1.97 -0.19", "C 2.18 -2.17 -0.13", "H -1.62 -4.15 -1.41", "H -0.42 -5.19 -0.61", "H -1.69 -4.37 0.33", "H 1.63 -4.19 -0.44", "H 3.83 -3.58 -0.26", "H 4.08 -2.19 0.83", "H 4.14 -1.95 -0.91"]}, "run_times": ["the ground state of a molecule in VASP, in PBEsol and then RPBE and then r²SCAN and then HSE06 (43 atoms): 950 s on 16 vCPUs (AMD EPYC).", "a core hole of a molecule in VASP, in PBEsol and then RPBE and then r²SCAN and then HSE06, 5 runs (43 atoms): 482 to 819 s each on 16 vCPUs (AMD EPYC, Intel Xeon)."]}